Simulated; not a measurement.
{"formula": "Ta3NiB3", "space_group": "Cmcm", "property": "relaxed structure and formation energy", "method": {"name": "r²SCAN", "program": "dft", "known_error": "On alloys and other crystals with few anions or none in our tests, it missed measured formation enthalpies by 0.05 eV per atom and volumes by 1.5% on average. Its competing phases and elements may have used any of our builds. Put on one zero, their energies agreed within 0.13 meV per atom in nine of ten, but about one magnetic run in fifty ended in another state."}, "notes": ["A learned potential took the relaxation's first steps, and DFT finished it. No distortion of lower symmetry was looked for, except any that an order of spins or orbitals brings, so the crystal may be unstable against one.", "The values with spin–orbit coupling rest on a further run, with no atom moved. All the others leave it out.", "The hull is built from a list of measured and predicted phases of these elements, in the same method. Most of those were relaxed by a learned potential and then loosely by DFT, which in a few left the potential's cell as it was.", "In our tests the cohesive energies of 22 transition metals missed by 0.4 eV per atom on average, and a compound carries its elements' errors in proportion.", "The states at the Fermi level are averaged over about 0.1 eV.", "A label such as Ta1 counts that element's sites, in the structure's order.", "The formation energy is relative to bcc Ta, ferromagnetic fcc Ni and α-rhombohedral B.", "Our list of phases has no other structure of this formula, so none was compared."], "values": {"formation_energy_eV_per_atom": -0.772, "energy_above_hull_meV_per_atom": 20, "cohesive_energy_eV_per_atom": 7.5, "band_gap_eV": 0.0, "states_at_fermi_level_per_eV_per_atom": 0.47, "unenhanced_sommerfeld_coefficient_mJ_per_K2_per_mol_of_atoms": 1.1, "density_g_per_cm3": 13.59, "volume_Å3_per_atom": 11.07, "magnetic_order": "none", "formation_energy_with_spin_orbit_eV_per_atom": -0.774, "band_gap_with_spin_orbit_eV": 0.0, "states_at_fermi_level_with_spin_orbit_per_eV_per_atom": 0.46, "dimensions_of_bonding": 3, "is_polar": false, "nearest_neighbours_Å": {"B–B": 1.89, "Ni–B": 2.14, "Ta–B": 2.39}, "neighbours": {"Ta1": "7 B (4 at 2.40, 2 at 2.42 and 1 at 2.53 Å), 2 Ni at 2.75 Å and 8 Ta (4 at 2.92, 2 at 2.98 and 2 at 3.26 Å)", "Ta2": "6 B at 2.39 to 2.57 Å, 3 Ni (2 at 2.69 and 1 at 2.76 Å) and 8 Ta at 2.90 to 3.26 Å", "Ni": "4 B at 2.14 Å and 8 Ta (4 at 2.69, 2 at 2.75 and 2 at 2.76 Å)", "B1": "2 B at 1.89 Å (114° apart) and 7 Ta (4 at 2.40, 2 at 2.42 and 1 at 2.53 Å)", "B2": "1 B at 1.89 Å, 2 Ni at 2.14 Å and 6 Ta at 2.39 to 2.57 Å"}, "shortest_distances_of_other_pairs_Å": {"Ni–Ni": 3.26}, "lowest_mixture_of_other_formulas": [{"formula": "TaB", "space_group": "Cmcm", "share_of_atoms": 0.571, "formation_energy_eV_per_atom": -0.884, "structure_is_from": "the Materials Project"}, {"formula": "TaNiB", "space_group": "Pnma", "share_of_atoms": 0.429, "formation_energy_eV_per_atom": -0.67, "structure_is_from": "our own calculations"}], "energy_above_that_mixture_meV_per_atom": 20}, "structure": {"cell": {"a": 3.264, "b": 8.637, "c": 10.992}, "sites": [["Ta", "4c", 0, 0.0008, 0.25], ["Ta", "8f", 0, 0.2913, 0.1041], ["Ni", "4a", 0, 0, 0], ["B", "4c", 0, 0.7081, 0.25], ["B", "8f", 0, 0.4116, 0.6058]], "relaxed_in": "r²SCAN", "before_relaxation": {"source": "a calculated one, made by putting other elements into a structure from the Materials Project or the Crystallography Open Database and relaxing it with the learned potential PET-OMat", "space_group": "Cmcm", "cell": {"a": 3.288, "b": 8.682, "c": 11.042}, "sites": [["Ta", "4c", 0, 0.0025, 0.25], ["Ta", "8f", 0, 0.2933, 0.105], ["Ni", "4a", 0, 0, 0], ["B", "4c", 0, 0.7084, 0.25], ["B", "8f", 0, 0.4096, 0.6063]]}}, "notes_on_the_results": {"notes": ["No lower state came from starting with parallel or opposed spins."]}, "run_times": {"relaxation_and_ground_state": ["The learned potential PET-OMat, first guess at the structure, which DFT may not use (14 atoms): 9 s on 4 vCPUs (AMD EPYC).", "r²SCAN single point, 5 runs (14 atoms): from 11 s (192 k-points, light settings) to 19 s (192 k-points, spin-polarised, light settings) on 4 vCPUs (AMD EPYC), summing to 82 s.", "r²SCAN single point, 6 runs: from 8 s (14 atoms, 192 k-points, spin-polarised, light settings) to 20 s (28 atoms, 96 k-points, spin-polarised, light settings) on 16 vCPUs (AMD EPYC), summing to 90 s.", "r²SCAN relaxation (14 atoms, 288 k-points, 6 steps): 11 s on 16 vCPUs (AMD EPYC).", "r²SCAN single point with band energies (14 atoms, 288 k-points, bands at 238 k-points): 14 s on 16 vCPUs (AMD EPYC).", "r²SCAN single point with density of states (14 atoms, 180 k-points, 1,440-point k-mesh for the density of states): 15 s on 16 vCPUs (AMD EPYC).", "r²SCAN+SOC single point with density of states (14 atoms, 180 k-points, 1,440-point k-mesh for the density of states): 41 s on 16 vCPUs (AMD EPYC).", "Together these used 52 vCPU-minutes."]}}